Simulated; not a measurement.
{"formula": "Mg2HgTe3", "space_group": "Cc", "property": "orbital make-up of the electronic states", "method": {"name": "r²SCAN+rVV10, with Löwdin's projections of the states", "program": "our DFT code", "known_error": "In our tests on 61 crystals, our DFT code and VASP agreed within 0.05 eV on a centre and 1 point on a share nine times in ten, but another choice of orbitals often changes a share by 10 to 60% of itself, and typically moves a centre by 0.1 eV, or by 0.3 for an early metal's d and 0.7 for a metal's p."}, "notes": ["Our DFT code projects the states on free atoms' orbitals, made orthogonal by Löwdin's method, and our own script averages over energy, so counts and shares are approximate.", "A shell's centre is the mean energy of the middle 80% of its filled states, over all its element's atoms, and its marks are the means around their 10% and 90% points. Its count includes its share of the bonds, so a formally empty shell has one too.", "Energies are from the valence-band top, and states are counted down to −17 eV. A shell may have gaps between its marks, so its centre is a mean and needn't be a level. Weight in a distant band can pull a mark far out, and the centre too.", "The shares of the highest filled and the lowest empty state are means over any states that are degenerate with them. Those within 0.3 eV can differ, since a flatter band nearby can outweigh that state.", "These states are calculated without spin–orbit coupling, which would split Hg 5d and Te 5p.", "The remaining notes are on the crystal's structure and ground state.", "The gap in r²SCAN+rVV10 is typically 20 to 30% too narrow, by our tests.", "With spin–orbit coupling a gap in r²SCAN+rVV10 is usually too narrow, so it needn't be nearer the real one than the gap without."], "caution": "Some of these results are doubtful; see the notes after them.", "values": {"filled_shells": {"Hg 5d": {"electrons_per_atom": 10.0, "centre_eV": -6.34, "lower_mark_eV": -6.6, "upper_mark_eV": -5.8}, "Te 5s": {"electrons_per_atom": 1.9, "centre_eV": -10.45, "lower_mark_eV": -10.8, "upper_mark_eV": -8.6}, "Te 5p": {"electrons_per_atom": 5.2, "centre_eV": -1.7, "lower_mark_eV": -3.8, "upper_mark_eV": -0.5}}, "shares_within_0.3_eV_of_the_valence_band_top_percent": {"Te 5p": 92, "Hg 5d": 4, "the rest": 3}, "shares_within_0.3_eV_of_the_conduction_band_bottom_percent": {"Te 5p": 23, "Te 5s": 19, "the rest": 57}, "shares_of_the_highest_filled_state_percent": {"Te 5p": 93, "Hg 5d": 4, "the rest": 3}, "shares_of_the_lowest_empty_state_percent": {"Te 5s": 24, "Te 5p": 14, "the rest": 62}}, "structure": {"cell": {"a": 7.917, "b": 13.709, "c": 7.937, "beta": 109.59}, "sites": [["Mg", "4a", 0, 0.0826, 0], ["Mg", "4a", 0.0043, 0.2497, 0.5007], ["Hg", "4a", 0.0025, 0.4157, 0.9993], ["Te", "4a", 0.3738, 0.0853, 0.1207], ["Te", "4a", 0.377, 0.2531, 0.6287], ["Te", "4a", 0.3831, 0.416, 0.1281]], "relaxed_in": "r²SCAN+rVV10", "starting_structure": "a calculated one from the Alexandria database"}, "ground_state": {"method": "r²SCAN+rVV10", "program": "our DFT code", "energy_above_hull_meV_per_atom": 12, "magnetic_order": "none"}, "notes_on_the_results": {"notes": ["The rest of the states lies in shells that aren't named, such as most elements' outer s, or in no orbital, as between the atoms. At the conduction-band bottom it is so large that the named shells are a poor description. Most metals' empty p shells aren't projected on, so their neighbours' counts and shares take in part of that weight."]}, "run_times": {"this_property": ["Our DFT code, r²SCAN+rVV10 single point with density of states (12 atoms, 4×4×4 k-mesh, 648-point k-mesh for the density of states): 1.8 min on 16 vCPUs (AMD EPYC)."]}}